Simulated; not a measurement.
{"formula": "SrLaSbTe", "space_group": "R3m", "property": "self-trapping of a carrier as a small polaron", "of": {"carrier": "hole"}, "method": {"name": "r²SCAN+rVV10 supercell at one k-point, searched from several distortions in PBEsol, with the carrier's self-interaction avoided by taking its energy from an orbital of the distorted, neutral cell and its forces from a run with a twentieth of it", "program": "VASP 6.6.1, with our DFT code for the permittivities", "known_error": "In 34 cases in oxides and halides, of which only three were free holes, it agreed with measurement on whether a carrier traps itself."}, "notes": ["A starting distortion around a single atom was calculated for Sb, La and Te, and for no other element.", "The values leave out spin–orbit coupling.", "The remaining notes are on the crystal's structure and ground state.", "Without spin–orbit coupling, a narrow gap in r²SCAN+rVV10 of a compound of Sb, Te, Hg or Tl can be too wide as well as too narrow.", "With spin–orbit coupling a gap in r²SCAN+rVV10 is usually too narrow, so it needn't be nearer the real one than the gap without."], "values": {"trapping_energy_eV": 0.0}, "structure": {"cell": {"a": 4.674, "c": 22.954}, "sites": [["Sr", "3a", 0, 0, 0], ["La", "3a", 0, 0, 0.4928], ["Sb", "3a", 0, 0, 0.7514], ["Te", "3a", 0, 0, 0.2448]], "relaxed_in": "r²SCAN+rVV10", "starting_structure": "a calculated one from the Alexandria database"}, "ground_state": {"method": "r²SCAN+rVV10", "program": "our DFT code", "energy_above_hull_meV_per_atom": 66, "magnetic_order": "none"}, "notes_on_the_results": {"notes": ["The supercell has 48 atoms, and its images lie 12.4 Å apart. In that cell, at one mean-value k-point, away from Γ, VASP relaxed four starting distortions with PBEsol, in which none bound the hole, and then the likeliest of them with r²SCAN+rVV10. In r²SCAN+rVV10, at that k-point, the undistorted cell's highest filled orbital is 51% on Sb, 29% on La and 18% on Te, counting only what lies within spheres about the atoms.", "No self-trapped hole was found. From the likeliest starting structure it spread too far to count as localised in both functionals, even when the forces that it exerts on the atoms were artificially increased. So the trapping energy is given as 0. A large polaron, wider than the cell, isn't ruled out."]}, "run_times": {"this_property": ["Our DFT code, r²SCAN single point, 2 runs (4 atoms): 5 s (64 k-points) and 9 s (256 k-points) on 4 vCPUs (AMD EPYC).", "Our DFT code, r²SCAN single point with band energies, 2 runs (4 atoms, 196 k-points): 8 s (bands at 8 k-points) and 13 s (bands at 98 k-points) on 4 vCPUs (AMD EPYC).", "Our DFT code, r²SCAN DFPT Γ-point phonons, permittivity and Born charges with their ground state (4 atoms, 196 k-points, further k-points of its own for the field's response): 38 s on 16 vCPUs (AMD EPYC)."]}}